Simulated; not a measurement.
{"formula": "K3Pm3ZrS8", "space_group": "R-3m", "property": "relaxed structure and formation energy", "method": {"name": "r²SCAN+rVV10", "program": "our DFT code"}, "notes": ["A learned potential took the relaxation's first steps, and DFT finished it. No distortion of lower symmetry was looked for, except any that an order of spins or orbitals brings, so the crystal may be unstable against one.", "The hull is built from a list of measured and predicted phases of these elements, in the same method. Most of those were relaxed by a learned potential and then loosely by DFT, which in a few left the potential's cell as it was.", "The density takes Pm's mass number as 145.", "A label such as S1 counts that element's sites, in the structure's order.", "Our list of phases has no other structure of this formula, so none was compared.", "Pm is calculated as trivalent, with its 4f electrons held in the core, so their moment and levels are left out. Its PAW file is pslibrary's, regenerated with an added f projector that was set by agreement with VASP.", "Holding 4f in the core leaves false steps in formation energy from one lanthanide to the next. The energy above the hull mostly cancels these steps. A frozen 4f shell overstates the lanthanides' contraction. In our r²SCAN tests against measured cells, insulators' volumes were typically 2% too large with Pr or Nd and 1 to 2% too small with Dy to Tm, against 0.5% too large with Y, La or Lu.", "Promethium has no stable isotope, so this crystal is radioactive.", "The gap in r²SCAN+rVV10 is usually too narrow, but the 4f levels that are left out, above all Pr's and Tb's, can really lie inside a wide gap, and make the real one narrower still."], "structure": {"cell": {"a": 8.081, "c": 22.139}, "sites": [["K", "9d", 0.5, 0, 0.5], ["Pm", "9e", 0.5, 0, 0], ["Zr", "3a", 0, 0, 0], ["S", "6c", 0, 0, 0.2634], ["S", "18h", 0.1548, 0.8452, 0.0658]], "relaxed_in": "r²SCAN+rVV10", "before_relaxation": {"source": "a calculated one from the Alexandria database", "space_group": "R-3m", "cell": {"a": 8.126, "c": 22.532}, "sites": [["K", "9d", 0.5, 0, 0.5], ["Pm", "9e", 0.5, 0, 0], ["Zr", "3a", 0, 0, 0], ["S", "6c", 0, 0, 0.2645], ["S", "18h", 0.155, 0.845, 0.0648]]}}, "values": {"formation_energy_eV_per_atom": -2.083, "energy_above_hull_meV_per_atom": 19, "band_gap_eV": 2.14, "gap_is_direct": true, "least_direct_gap_eV": 2.14, "density_g_per_cm3": 3.58, "volume_Å3_per_atom": 27.83, "magnetic_order_without_4f_moments": "none", "dimensions_of_bonding": 3, "is_polar": false, "nearest_neighbours_Å": {"Zr–S": 2.61, "Pm–S": 2.8, "K–S": 3.17}, "neighbours": {"K": "6 S at 3.17 Å [KS₆ octahedron, angles 72 to 108°]", "Pm": "6 S (2 at 2.80 and 4 at 2.82 Å) [PmS₆ octahedron, angles 80 to 100°]", "Zr": "6 S at 2.61 Å [ZrS₆ octahedron]", "S1": "3 Pm at 2.80 Å and 3 K at 3.17 Å", "S2": "1 Zr at 2.61 Å, 2 Pm at 2.82 Å and 2 K at 3.17 Å"}, "lowest_mixture_of_other_formulas": [{"formula": "KPmS2", "space_group": "R-3m", "share_of_atoms": 0.533, "formation_energy_eV_per_atom": -2.164, "structure_is_by_analogy": true}, {"formula": "Pm2ZrS5", "space_group": "Pnma", "share_of_atoms": 0.267, "formation_energy_eV_per_atom": -2.248, "structure_is_by_analogy": true}, {"formula": "K2ZrS3", "space_group": "C2/m", "share_of_atoms": 0.2, "formation_energy_eV_per_atom": -1.74, "structure_is_by_analogy": true}], "energy_above_that_mixture_meV_per_atom": 19}, "notes_on_the_results": {"notes": ["Through its 6 S, Pm shares edges with 4 Pm and 2 Zr. Through its 6 S, Zr shares edges with 6 Pm. That count leaves out K.", "The formation energy is relative to bcc K, double hcp Pm, ω-Zr (lower in r²SCAN+rVV10 than its usual form) and orthorhombic S₈.", "No moments survive from a start with parallel spins.", "The band gap is direct, at Γ."], "on_the_method": {"known_error": "On compounds with a large volume per atom in our tests, it missed measured formation enthalpies by 0.06 eV per atom and volumes by 1.7% on average. Its competing phases and elements may have used any of our builds. Put on one zero, their energies agreed within 0.13 meV per atom in nine of ten, but about one magnetic run in fifty ended in another state."}}, "run_times": {"relaxation_and_ground_state": ["The learned potential PET-OMat, first guess at the structure, which DFT may not use (15 atoms): 9 s on 4 vCPUs (AMD EPYC).", "Our DFT code, r²SCAN+rVV10 single point, 2 runs (15 atoms): 16 s (25 k-points, spin-polarised) and 16 s (100 k-points) on 4 vCPUs (Intel Xeon).", "Our DFT code, r²SCAN+rVV10 relaxation (15 atoms, 25 k-points, 5 steps): 32 s on 4 vCPUs (Intel Xeon).", "Our DFT code, r²SCAN+rVV10 single point with band energies (15 atoms, 25 k-points, bands at 35 k-points): 8 s on 16 vCPUs (Intel Xeon).", "Our DFT code, r²SCAN+rVV10 single point with band energies (15 atoms, 25 k-points, bands at 3 k-points): 11 s on 4 vCPUs (Intel Xeon).", "Together these used 7.7 vCPU-minutes."]}}